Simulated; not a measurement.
{"formula": "CsHf2(PO4)3", "space_group": "R-3c", "property": "spin–orbit splittings at the band edges", "method": {"name": "r²SCAN with spin–orbit coupling", "program": "dft", "known_error": "In our tests on 11 semiconductors with no atom heavier than tellurium, r²SCAN's split-off energies were typically 5% under the measured ones (in Carrier and Wei, arXiv:cond-mat/0403409), while its gaps are usually too narrow, and its spin splittings have had only one test against measurement (Sakano et al., arXiv:1205.3005)."}, "notes": ["The bands, and so the gap, were made self-consistent with spin–orbit coupling, with no atom moved.", "The crystal has an inversion, which with time reversal keeps every level twofold, so no band's spins are split.", "Coordinates of k are in the reciprocal axes of the conventional cell.", "The remaining notes are on the crystal's structure and ground state.", "The gap in r²SCAN is typically 20 to 30% too narrow, by our tests."], "values": {"r²SCAN_gap_without_the_coupling_eV": 5.89, "r²SCAN_gap_with_the_coupling_eV": 5.85, "valence_top_at": "Γ", "conduction_bottom_at": "near k = (0, 0, 0.62)", "valence_spin_splitting_meV": 0, "valence_spin_splitting_coefficient_α_eV_Å": 0, "conduction_spin_splitting_meV": 0, "conduction_spin_splitting_coefficient_α_eV_Å": 0}, "structure": {"cell": {"a": 8.573, "c": 24.964}, "sites": [["Cs", "6b", 0, 0, 0], ["Hf", "12c", 0, 0, 0.1532], ["P", "18e", 0.2823, 0, 0.25], ["O", "36f", 0.0261, 0.2044, 0.8963], ["O", "36f", 0.0682, 0.2177, 0.203]], "relaxed_in": "r²SCAN", "starting_structure": "a calculated one from the Materials Cloud three-dimensional crystals database, as copied in the data set Massive Atomic Diversity"}, "ground_state": {"method": "r²SCAN", "program": "dft", "energy_above_hull_meV_per_atom": 0, "magnetic_order": "none"}, "notes_on_the_results": {"notes": ["Without the coupling, neither edge is a threefold level that lies clear of the other bands, so no split-off energy is given."]}, "run_times": {"this_property": ["r²SCAN+SOC single point with band energies (36 atoms, 25 k-points, with a search for the band edges over many further k-points): 29 s on 16 vCPUs (AMD EPYC)."]}}